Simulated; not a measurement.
{"formula": "Ba2LaInS5", "space_group": "Cmc2_1", "property": "lattice thermal conductivity", "of": {"temperature_K": 300}, "method": {"name": "the phonons' Boltzmann equation with three-phonon, four-phonon and isotope scattering, and wave-like tunnelling between branches, on forces from r²SCAN+rVV10", "program": "The DFT code, phono3py 4.13 and FourPhonon 1.3, with our own scripts for the force constants", "known_error": "In our test of r²SCAN near 300 K on 44 crystals that are bonded in three dimensions, it lay typically 13% above single crystals' measured values and 50% above polycrystals', and one in ten was off by a factor of 2."}, "notes": ["The crystal is taken as perfectly ordered, and any mixing of its elements on one kind of site, as in a solid solution, would usually lower the conductivity, and greatly if their masses differ widely.", "The conductivity is a mean over directions, for the perfect lattice as it is at 0 K, whether or not that survives to this temperature.", "The force constants were fitted to the forces in 78 randomly displaced supercells, with Born charges found by perturbation theory with r²SCAN.", "The strongest bonds set the cubic forces' share, which says little of a loosely held atom.", "The carriers' medians are weighted by the heat that each mode carries, and that of the free path needn't be the product of the other two. These medians follow whichever modes still carry the heat, so more scattering can raise them.", "The carriers' speed along a direction is only its part that way, and the figures that name no direction are of the mean.", "Branches are counted from the lowest at each wavevector.", "The phonons' mesh has 390 wavevectors, and a listed mode's share of the heat is that of all its equivalent wavevectors together. The modes nearest Γ also stand for the longer waves that the mesh misses, so their shares, and those of the lowest frequencies, depend on the mesh.", "Tunnelling between branches is in the conductivity, and is left out of the shares of the heat and of the medians.", "An element's sites are numbered in the order in which the structure lists them.", "Wavevectors q are in the reciprocal axes of the conventional cell.", "The remaining notes are on the crystal's structure and ground state.", "The gap in r²SCAN+rVV10 is typically 20 to 30% too narrow, by our tests."], "values": {"conductivity_W_per_m_K": 1.4, "conductivity_by_axis_W_per_m_K": {"a": 2.4, "b": 0.69, "c": 0.97}, "isotopically_pure_conductivity_W_per_m_K": 1.4, "conductivity_in_100_nm_grains_W_per_m_K": 1.1, "conductivity_by_axis_within_one_100_nm_grain_W_per_m_K": {"a": 2.0, "b": 0.53, "c": 0.74}, "frequency_below_which_heat_is_carried_in_100_nm_grains_cm-1": {"50%": 59, "90%": 123}, "percent_of_heat_by_the_lowest_three_branches_in_100_nm_grains": 37, "lattice_thermal_diffusivity_mm2_per_s": 0.96, "isochoric_heat_capacity_MJ_per_m3_K": 1.41, "heat_carriers": {"median_free_path_nm": 8.9, "median_speed_km_per_s": 1.7, "median_lifetime_ps": 5.9, "percent_of_heat_capacity_that_carries_half_the_heat": 1.8}, "heat_carriers_along_the_best_direction": {"median_speed_km_per_s": 1.3, "median_lifetime_ps": 5.2, "percent_of_heat_capacity_that_carries_half_the_heat": 2.5}, "heat_carriers_along_the_worst_direction": {"median_speed_km_per_s": 1.3, "median_lifetime_ps": 16, "percent_of_heat_capacity_that_carries_half_the_heat": 0.11}, "frequency_below_which_heat_is_carried_cm-1": {"50%": 47, "90%": 111}, "percent_of_heat_by_frequency_cm-1": {"0 to 20": 23, "20 to 40": 22, "40 to 60": 16, "60 to 80": 14, "80 to 100": 12, "100 to 120": 5, "120 to 140": 3, "over 140": 5}, "percent_of_heat_by_branch": {"1": 17, "2": 19, "3": 13, "4": 5, "5": 3, "6": 3, "7 to 54": 40}, "modes_that_carry_the_most_heat": [{"branch": 1, "at": "q = (1/13, 0, 1/5)", "equivalent_wavevectors": 4, "frequency_cm-1": 17, "speed_km_per_s": 2.1, "lifetime_ps": 70, "percent_of_heat": 3.8}, {"branch": 2, "at": "q = (0, 1/3, 0)", "equivalent_wavevectors": 2, "frequency_cm-1": 15, "speed_km_per_s": 2.4, "lifetime_ps": 74, "percent_of_heat": 3.2}, {"branch": 1, "at": "q = (1/13, 0, 0)", "equivalent_wavevectors": 2, "frequency_cm-1": 15, "speed_km_per_s": 2.5, "lifetime_ps": 62, "percent_of_heat": 2.8}, {"branch": 3, "at": "q = (0, 0, 1/5)", "equivalent_wavevectors": 2, "frequency_cm-1": 18, "speed_km_per_s": 3.5, "lifetime_ps": 39, "percent_of_heat": 2.8}, {"branch": 2, "at": "q = (1/13, 0, 1/5)", "equivalent_wavevectors": 4, "frequency_cm-1": 19, "speed_km_per_s": 2.2, "lifetime_ps": 39, "percent_of_heat": 2.4}, {"branch": 3, "at": "q = (1/13, 0, 0)", "equivalent_wavevectors": 2, "frequency_cm-1": 27, "speed_km_per_s": 4.2, "lifetime_ps": 17, "percent_of_heat": 2.3}, {"branch": 1, "at": "q = (0, 0, 1/5)", "equivalent_wavevectors": 2, "frequency_cm-1": 11, "speed_km_per_s": 2.1, "lifetime_ps": 68, "percent_of_heat": 1.9}, {"branch": 2, "at": "q = (1/13, 1/3, 1/5)", "equivalent_wavevectors": 8, "frequency_cm-1": 22, "speed_km_per_s": 2.0, "lifetime_ps": 22, "percent_of_heat": 1.9}], "heat_capacity_weighted_anharmonic_linewidth_percent_of_frequency": 2.9, "cubic_forces_at_classical_thermal_displacements_percent_of_harmonic": 21, "four_phonon_percent_of_heat_carrying_phonons_scattering": 10, "tunnelling_percent_of_conductivity": 12}, "structure": {"cell": {"a": 4.232, "b": 18.173, "c": 12.894}, "sites": [["Ba", "4a", 0, 0.1118, 0], ["Ba", "4a", 0, 0.1312, 0.3706], ["La", "4a", 0, 0.2122, 0.6669], ["In", "4a", 0, 0.4569, 0.2416], ["S", "4a", 0, 0.0461, 0.6359], ["S", "4a", 0, 0.2882, 0.0197], ["S", "4a", 0, 0.3214, 0.3154], ["S", "4a", 0, 0.365, 0.6831], ["S", "4a", 0, 0.493, 0.9148]], "relaxed_in": "r²SCAN+rVV10", "starting_structure": "a calculated one from the Alexandria database"}, "ground_state": {"method": "r²SCAN+rVV10", "program": "dft", "energy_above_hull_meV_per_atom": 24, "magnetic_order": "none"}, "notes_on_the_results": {"notes": ["The conductivity would be 12% higher without four-phonon scattering, and 5% lower in the relaxation-time approximation.", "Our own correction for the longest sound waves, which phono3py's mesh samples poorly, gives 11% of the conductivity.", "The grains' walls are taken to scatter every phonon. The conductivity in grains includes 0.17 W/(m K) of tunnelling, which was calculated again with the walls' scattering added to the modes' widths. The values by axis within one grain include tunnelling.", "Tunnelling isn't calculated again for the mean values without four-phonon scattering and with one isotope of each element, but is held at 0.16 W/(m K).", "By the fitted force constants, the lowest optical mode at Γ is 39 cm⁻¹, with 45% of its kinetic energy on In, 25% on Ba (19% on Ba2), 16% on S and 13% on La; and the lowest mode of the waves that double the cell, at q = (0, 0, 1/2), is 27 cm⁻¹, moving the atoms mostly along b, with 39% of its kinetic energy on Ba (24% on Ba2 and 15% on Ba1), 21% on S, 20% on La and 20% on In. Under 40 cm⁻¹ the fit can be off by tens of cm⁻¹, and can hide a weak instability. A mode can be low because its atoms are heavy, so these shares needn't show which atom is held most loosely.", "A separate calculation of its harmonic spectrum, by frozen waves, found no imaginary mode at its own wavevectors."]}, "run_times": {"this_property": ["Drawing of randomly displaced supercells: 1 s on 4 vCPUs (AMD EPYC).", "r²SCAN+rVV10 single point, 82 runs: from 10 s (72 atoms, 4 k-points) to 42 s (90 atoms, 2×2×2 k-mesh) on 16 vCPUs (AMD EPYC), summing to 29 min.", "r²SCAN DFPT permittivity and Born charges with their ground state (18 atoms, 40 k-points, further k-points of its own for the field's response): 45 s on 16 vCPUs (AMD EPYC).", "phono3py and FourPhonon, phonon Boltzmann transport with three-phonon scattering and randomly sampled four-phonon processes, after a fit of force constants to given forces (18 atoms, 390 three-phonon q-points): 7.1 min on 16 vCPUs (AMD EPYC).", "Together these used 9.7 vCPU-hours."]}}